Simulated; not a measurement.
{"film": "amorphous In–Ga oxide (In:Ga = 1:5)", "defect": "one added H", "series": "Added H atoms in amorphous In–Ga oxide (In:Ga = 1:5), from site to site", "method": "Plane-wave PAW DFT in our DFT code, at the one k-point (¼, ¼, ¼) and at the film's own fixed lattice. r²SCAN found the structures, with the middle of a smooth cutoff at 330 eV in the searches and then at 540 eV. HSE06, DD-PBE0 and HISS are single points at those structures, at 510 eV. DD-PBE0 has 1/ε∞ = 0.298 of exact exchange, by the film's calculated ε∞, and HISS is a double range-separated hybrid. An even number of electrons was relaxed without spin, and then tested for a lower magnetic state in r²SCAN, but in the hybrids only at saddles with a narrow gap. \"HSE06, relaxed\" is no single point, but has each structure converged again in HSE06. At each charge DFT relaxed starting structures about the site, and for a full shell that stayed there a learned potential proposed more. The lowest form at the site was taken, which needn't be the lowest in the cell. Where hops were searched, it then settled, step by step, into any lower minimum that it reaches with its electrons kept, either over less than 0.2 eV or, if that minimum is no hop away, by a way no higher than its lowest hop. Values are for the settled form unless they say otherwise. H was searched throughout one sphere, of radius 3.5 Å about an O, so its forms lie at different places. At +1 it's a hydroxyl. At −1 it was searched as H⁻ on metal, and separately as a hydroxyl beside two electrons that metals trap within 4.2 Å of the H, and a level takes the lower of those in each method unless it says otherwise. That second search mostly began by drawing two metals together as the O between them made way. It had no learned potential, hops or settling, so how fast its form arises is unknown, and charge 0 wasn't started from it. A formation energy has the Fermi level at the conduction edge, counts O from ½O₂ and H from ½H₂ at rest, and has Kumagai and Oba's correction for a charge's images. A level (q/q′) is the Fermi level at which those charges tie. Levels are counted from the same method's conduction edge in the perfect cell, with its atoms at rest, so a negative one is in the gap and a positive one in the band. That edge is at Γ, from a 2×2×2 mesh. Electrons that spread over more than a quarter of the atoms are the band's, and give no value. Atoms' shares and charges, lengths and harmonic wavenumbers are r²SCAN's. A free energy adds the ideal gas and three modes for each atom that comes or goes, and no other change in the film's vibrations or edges. To see whether the glass itself had relaxed, each full shell's form was undone, with any missing O put back in the best of up to 25 holes. A form one hop away wasn't, and may include such a gain. It's the end of one of the lowest few hops, and others may end lower. In, Ga and Zn count as bonded to O within 2.65, 2.35 and 2.5 Å, and to H within 2.45, 2.2 and 2.25. A bond to O is broken or made if it passes that by 0.15 Å on both sides. Coordinates are in Å from the O, the vacant site, the H or the middle of two H.", "film's_making": "The film is modelled by 8 cubic, periodic and stoichiometric cells of 180 atoms, with no surface and no hydrogen of their own. A learned potential cooled each from a melt, at 10 K/ps from 1,900 to 700 K, at no pressure. r²SCAN relaxed the cells to zero pressure, though a cube keeps a shear stress of about 1 GPa, and aged them: it put a vacancy (neutral, and +2) or a proton at each O, or a hydride beside each metal atom, relaxed, undid that and relaxed again, and kept any form that was over 0.04 eV lower with no O–O or metal–metal bond. A wider search can still find lower ones. A sputtered or ALD film isn't made so, and its structure may differ.", "known_errors": "At 34 sites r²SCAN's search was repeated with twice the effort and another seed. Of their 60 forms, 49 kept their energy within 0.05 eV. Seven came out lower, by up to 0.4 eV (about 30% of r²SCAN's gap), and four higher, by up to 0.75. Forms in five compositions were relaxed again in cells eight times as large, in r²SCAN at the lower cutoff and with no new search. Some bare vacancies then gave their electrons to the band, and fell by 0.4 to 1.5 eV (30% of r²SCAN's gap or more), so the small cell can hold forms that a film wouldn't. They were all three neutral ones whose filled level lay within 0.3 eV of the conduction edge, three of 13 from there to 0.7, and seven of nine at +1 within 0.6, but none of 13 deeper forms. With electrons kept at the defect, 39 levels moved by 0.05 eV (root mean square; 4% of that gap), and 81 formation energies by 0.06, but 20 others, in which more than five atoms move over 0.5 Å, by 0.18 (15%). At the same structures, 16 r²SCAN levels differed in VASP by 0.04 eV, and 40 formation energies by 0.07 (root mean squares; 3 and 5% of the gap). From each method's conduction edge, 29 levels lay on average 0.57 eV higher in r²SCAN than in the RPA with G₀W₀'s edge, and 0.40 higher in HSE06 (19 and 14% of G₀W₀'s gap). DD-PBE0's and HISS's differed from the RPA's by 2 and 5% of it (root mean squares), though their gaps are 17% wider. Those tests were made before the hydroxyl was searched at −1. With about twice the starts its energy stayed within 0.05 eV at 17 of 24 sites, fell at six, by up to 0.3 eV (about 25% of r²SCAN's gap), and rose at one, by 0.4. A site then also starts from the whole cell's other minima, which lowered about one in eight, by a median of 0.3 eV and up to 1.2. Others may be missed by as much. In cells eight times as large, 20 forms with two electrons trapped beside one H were relaxed again too. Five of the nine whose filled level lay over r²SCAN's conduction edge or within 0.3 eV of it gave them to the band, but none of 11 deeper ones. With their electrons kept, their levels moved by 0.05 eV (root mean square; 3% of r²SCAN's gap). With the hydroxyl, 13 r²SCAN levels differed in VASP by 0.02 eV (2% of the gap), and 11 lay on average 0.57 eV over the RPA's, HSE06's 0.36 over, DD-PBE0's 0.04 under and HISS's 0.06 over (19, 12, 1 and 2% of G₀W₀'s gap). The correction for images puts its whole charge at the H, which by a model of two point charges lowers its level by about 0.02 eV.", "lab_check": "We found no measured thermodynamic level or formation energy of this defect in an amorphous film, so those and their trends with composition are unchecked. r²SCAN and HSE06 make H a shallow donor in crystalline ZnO, In₂O₃ and β-Ga₂O₃, as H or muonium is observed to be, while DD-PBE0 and HISS put its (+1/−1) level 0.3 eV under β-Ga₂O₃'s conduction edge. In dense amorphous InGaZnO₄ each method makes the lowest H⁺ stabler than the lowest H⁻ up to the conduction edge, in all eight cells, and in HSE06 no neutral atom was stable at any of 58 sites, as measured carriers and muons imply. A hydroxyl beside two trapped electrons, which was searched after that check, is stabler than the cell's lowest H⁺ at the edge in one of them in DD-PBE0 and HISS, and in none in r²SCAN or HSE06. With no bar set, H⁻'s filled level there (at the 50 or so sites where it stood out from the valence band) was on average 27% shallower in HSE06 than a measured state that grows with H but may be OH's, and 3 to 6% deeper in HISS and DD-PBE0. Five of hydrogen's harmonic wavenumbers in crystalline ZnO and In₂O₃ were 5.3% from measured ones in r²SCAN (root mean square, with the stretches' anharmonicity taken out), which just misses our bar of 5%. HSE06's gap of amorphous InGaZnO₄ is 21% under measured ones, and DD-PBE0's and HISS's are 8 to 9% over.", "cell": {"atoms": "In12 Ga60 O108", "side_Å": 12.96, "film's_density_g/cm³": 5.5}, "site": "cell 5, site 147, an O that was chosen at random, apart from its cell's others", "cell's_gap_eV": {"r²SCAN": 2.15, "HSE06": 3.26, "DD-PBE0": 4.45, "HISS": 4.27, "HSE06, relaxed": 3.32}, "calculated_static_permittivity_in_the_correction": 11.8, "charges": [{"charge": "+1", "starting_structures": "62, of which 7 went to another place or bonding", "hydrogen_is": "a hydroxyl", "hydrogen": [{"nearest_O_Å": 1.043, "next_O_Å": 1.44, "between_those_O_Å": 2.45, "nearest_O's_metals": "Ga at 1.88 Å (4 O), Ga at 1.89 Å (5 O)", "Bader_charge_e": 0.65}], "from_the_chosen_site_Å": 3.29, "film's_change": {"furthest_move": "Ga by 0.49 Å", "bonds_broken": "1 Ga–O"}, "atoms_within_3.5_Å_xyz": "H 0.00 0.00 0.00; O 0.49 0.66 0.64; O -0.31 -0.78 -1.16; Ga 1.98 1.05 -0.42; Ga 0.84 0.22 2.44; O -0.38 -1.41 2.23; Ga 0.50 -2.43 -1.22; Ga -2.18 -1.30 1.22; Ga -1.32 -0.02 -2.52; O -2.35 2.12 0.27; O 2.11 0.99 -2.24; O 3.25 -0.14 0.17; O -2.29 0.23 2.34; O -3.22 -0.75 -0.26; O -1.50 -2.96 0.51; Ga -1.86 2.03 2.04", "H's_wavenumbers_cm⁻¹": [2324, 1209, 1129], "formation_energy_eV": {"r²SCAN": -0.26, "HSE06": -0.09, "DD-PBE0": 0.38, "HISS": 0.2, "HSE06, relaxed": -0.04}, "of_which_the_images'_correction_in_r²SCAN_eV": 0.12, "to_add_for_a_free_energy_eV": {"for its H, against 0.05 bar of H₂": {"100 °C": 0.41, "250 °C": 0.53}}}, {"charge": "0", "searched_without": "any start from the hydroxyl beside trapped electrons, which with one electron may be a form too, and the lowest", "starting_structures": "2, of which 2 gave electrons to the conduction band", "no_form": "r²SCAN found none here, and the hybrids weren't tried."}, {"charge": "−1", "searched_as": "H⁻ on metal", "starting_structures": "45, of which 9 went to another place or bonding and 4 gave electrons to the conduction band", "hydrogen_is": "H on metal", "hydrogen": [{"nearest_O_Å": 2.541, "its_metals": "Ga at 1.57 Å (4 O), In at 2.08 Å (5 O)", "Bader_charge_e": -0.42}], "from_the_chosen_site_Å": 2.26, "film's_change": {"furthest_move": "O by 1.14 Å", "move_over_0.5_Å": "3 O and 1 Ga", "bonds_broken": "1 In–O", "bonds_made": "2 Ga–O"}, "atoms_within_3.5_Å_xyz": "H 0.00 0.00 0.00; Ga 0.59 -0.29 -1.42; In -1.85 -0.92 0.29; O 1.87 -0.74 1.55; O -0.91 -0.93 2.20; O -1.24 -1.60 -1.57; O 2.09 0.98 -1.13; O -2.32 1.16 -0.25; O 0.04 2.71 0.12; O 1.29 -1.96 -1.78; Ga 0.62 -0.03 2.93; O -0.06 0.37 -3.00; Ga 2.99 0.38 0.44; Ga 1.34 2.70 -1.23; O -0.09 1.71 2.81; Ga -1.91 2.86 0.51", "H's_wavenumbers_cm⁻¹": [1874, 1084, 626], "highest_filled_Kohn–Sham_level_with_over_8%_on_H,_where_near_or_over_the_valence_edge_eV": {"r²SCAN": -1.82, "HSE06": -2.81, "DD-PBE0": -3.96, "HISS": -3.72, "HSE06, relaxed": -2.84}, "formation_energy_eV": {"r²SCAN": 0.97, "HSE06": 0.81, "DD-PBE0": 0.3, "HISS": 0.44, "HSE06, relaxed": 0.78}, "of_which_the_images'_correction_in_r²SCAN_eV": 0.14, "to_add_for_a_free_energy_eV": {"for its H, against 0.05 bar of H₂": {"100 °C": 0.34}}}, {"charge": "−1", "searched_as": "a hydroxyl beside two trapped electrons", "starting_structures": "89, of which 18 went to another place or bonding, 20 gave electrons to the conduction band and 2 trapped their charge elsewhere in the film. The structure given was relaxed from a minimum of another search in this cell", "hydrogen_is": "a hydroxyl", "hydrogen": [{"nearest_O_Å": 1.033, "next_O_Å": 1.47, "between_those_O_Å": 2.5, "nearest_O's_metals": "Ga at 1.90 Å (4 O), Ga at 2.01 Å (3 O)", "Bader_charge_e": 0.64}], "trapped_electrons": {"of_the_highest_filled_level": "Ga with 3 O has 26% (and gains 0.77 e), In with 5 O has 15% (and gains 0.39 e)", "closest_of_those_metals": "Ga–In at 2.59 Å, against 3.16 in the perfect film"}, "from_the_chosen_site_Å": 2.99, "film's_change": {"furthest_move": "O by 1.87 Å", "move_over_0.5_Å": "7 O, 1 In and 1 Ga", "bonds_broken": "1 In–O and 4 Ga–O", "bonds_made": "3 Ga–O"}, "atoms_within_3.5_Å_xyz": "H 0.00 0.00 0.00; O -0.38 -0.64 -0.72; O 0.63 0.91 0.97; Ga 2.10 1.31 -0.05; Ga -1.08 0.25 -2.24; Ga 0.92 -2.11 -1.13; Ga -1.93 -1.10 1.52; O -0.17 -1.25 2.50; Ga 1.07 0.42 2.69; O -3.02 -0.53 0.09; O 2.40 1.26 -1.85; O -2.22 2.39 0.59; O -2.11 1.73 -1.90; O -2.05 0.44 2.64; O -1.42 -2.92 0.95; O 1.22 -3.19 0.44; O 3.43 0.15 0.51", "H's_wavenumbers_cm⁻¹": [2391, 1255, 1154], "trapped_electrons'_Kohn–Sham_level_eV": {"r²SCAN": -0.82, "HSE06": -1.52, "DD-PBE0": -2.57, "HISS": -2.15, "HSE06, relaxed": -1.58}, "formation_energy_eV": {"r²SCAN": 1.08, "HSE06": 0.88, "DD-PBE0": 0.44, "HISS": 0.67, "HSE06, relaxed": 0.84}, "of_which_the_images'_correction_in_r²SCAN_eV": 0.11, "relaxed_at_+1,_in_r²SCAN_at_the_lower_cutoff": {"over_the_form_given_at_+1_eV": 0.35, "film's_furthest_atom_from_its_first_place_Å": 1.08}}], "level_(+1/−1)_from_the_conduction_edge_eV": {"r²SCAN": 0.61, "HSE06": 0.45, "DD-PBE0": -0.04, "HISS": 0.12, "HSE06, relaxed": 0.41}, "that_level_with_each_form_at_−1_eV": {"searched as H⁻ on metal": {"r²SCAN": 0.61, "HSE06": 0.45, "DD-PBE0": -0.04, "HISS": 0.12, "HSE06, relaxed": 0.41}, "searched as a hydroxyl beside two trapped electrons": {"r²SCAN": 0.67, "HSE06": 0.49, "DD-PBE0": 0.03, "HISS": 0.23, "HSE06, relaxed": 0.44}}, "stable_charge_at_the_conduction_edge,_before_any_hop": {"r²SCAN": "+1", "HSE06": "+1", "DD-PBE0": "−1", "HISS": "+1", "HSE06, relaxed": "+1"}, "those_methods_agree_on_it": false, "notes": ["In the second form at −1, the film doesn't go back once the defect is undone, but in r²SCAN stays 0.26 eV over where it began."], "note_on_the_runs": "A run of rough relaxations has up to four, with the time of all and the steps of the longest.", "run_times": ["rough r²SCAN relaxations of a search, in our DFT code, 21 runs (180 to 181 atoms): 43 to 622 s each on 8 vCPUs (AMD EPYC).", "relaxations with a learned potential, and not DFT, 2 runs (181 atoms): 4 to 6 s each on one shared H100.", "rough r²SCAN relaxations of a search, in our DFT code, 38 runs (180 to 181 atoms): 127 to 2,638 s each on 4 vCPUs (AMD EPYC, Intel Xeon).", "r²SCAN relaxation and single point, in our DFT code, 6 runs (180 to 181 atoms): 201 to 415 s each on 8 vCPUs (AMD EPYC, Intel Xeon).", "single points in HSE06, DD-PBE0, HISS, with the search for lower states, in our DFT code, 4 runs (180 to 181 atoms): 40 to 51 s each on one H100.", "HSE06 relaxation and single point, in our DFT code, 4 runs (180 to 181 atoms): 22 to 27 s each on one H100.", "r²SCAN force constants by finite differences, in our DFT code, 3 runs (181 atoms): 348 to 613 s each on 8 vCPUs (AMD EPYC, Intel Xeon).", "the molecule H₂ in each method, in our DFT code (2 atoms): 52 s on one H200.", "single points in r²SCAN, HSE06, DD-PBE0, HISS, with the search for lower states, in our DFT code (180 atoms): 133 s on one H100.", "single points in HSE06, with the search for lower states, in our DFT code (180 atoms): 40 s on one H100."]}